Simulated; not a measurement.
{"formula": "As4Se2S3", "space_group": "C2/c", "property": "point defect", "of": {"defect": "S vacancy", "site_is_one_of": [["S", "4e", 0, 0.3389, 0.25], ["S", "8f", 0.0788, 0.1266, 0.5742]]}, "method": {"name": "r²SCAN+rVV10 supercell at one k-point, searched from several starting structures in PBEsol, corrected for its size, and set against HSE06's band edges", "program": "VASP 6.6.1, with our DFT code for the band edges and the permittivity, and pydefect 0.10.1 for the correction", "known_error": "Seven anion vacancies' levels were 0.6 eV from measured ones on average; formation energies were 0.5 eV off for Schottky and Frenkel pairs, nearly all in halides, and a like calculation of neutral oxygen vacancies was 0.8 eV off."}, "notes": ["Charges from +2 to −2 were calculated, in a supercell of 54 atoms whose images lie 10.9 Å apart. There, at one mean-value k-point, away from Γ, VASP relaxed 14 defect structures with PBEsol, and then, with r²SCAN+rVV10, the best at each charge that the defect held. A relaxation stops, often at its first step in the second functional, once it is predicted to gain under 4 meV more in the first or 8 meV in the second, and that gain is counted. One that runs out of steps may have up to 50 meV left. The size correction (after Kumagai and Oba) uses a static permittivity taken as 8.1 to 17.8 by axis. In our DFT code's perturbation theory with r²SCAN a polar vibration is too near zero in frequency to fix the permittivity, and that vibration is taken as real and very soft."], "caution": "Some of these results are doubtful; see the notes after them.", "structure": {"cell": {"a": 9.996, "b": 11.161, "c": 8.758, "beta": 109.2}, "sites": [["As", "8f", 0.1029, 0.0693, 0.1504], ["As", "8f", 0.1064, 0.4435, 0.4834], ["Se", "8f", 0.1782, 0.3725, 0.9019], ["S", "4e", 0, 0.3389, 0.25], ["S", "8f", 0.0788, 0.1266, 0.5742]], "relaxed_in": "r²SCAN+rVV10", "starting_structure": "a calculated one from the Alexandria database"}, "values": {"stable_charges": null, "transition_levels": null, "formation_energy_with_fermi_level_at_valence_band_top_eV": null, "formation_energy_with_fermi_level_in_mid_gap_eV": null}, "ground_state": {"method": "r²SCAN+rVV10", "program": "our DFT code", "energy_above_hull_meV_per_atom": 93, "magnetic_order": "none"}, "notes_on_the_results": {"notes": ["The band edges are HSE06's, by our DFT code, 1.4 eV apart. Aligned by the mean electrostatic potential, HSE06's valence-band top lies 0.21 eV below r²SCAN+rVV10's, and its conduction-band bottom 0.28 eV above r²SCAN+rVV10's, whose gap is 0.88 eV with the supercell's settings. Unless it is said below, a deep level stays put while those edges move, so its depth changes by that edge's shift.", "The defect's levels aren't settled, since at a charge of +2, +1, −1 and −2 the whole cell rearranged. Started from the same rearrangement, the perfect supercell falls by 0.20 eV in PBEsol, so at the search's rough settings the crystal itself isn't stable.", "The study goes on without counting those runs of the defect, so none of the numbers below is settled. That leaves no calculated state at a charge of +2, +1, −1 and −2, though one there may be stable. It may lie far lower, so any formation energy below may be far too high, and any charge beyond those that were calculated is a guess. Started from the distortion around one of the defect's states, the perfect supercell falls by 0.60 eV in PBEsol, and each state's energy may hold a gain of that kind. The states that are counted give no level in the gap.", "At a charge of 0, its 2 nearest As (at first 2.29 Å away) move about 0.55 Å inwards, and two As have formed a bond of 2.56 Å.", "Formation energy, not settled: 0.22 eV with the Fermi level in mid-gap (0.22 eV at the valence-band top and 0.22 eV at the conduction-band bottom), under the conditions of growth that favour the defect most, with a chemical potential, counted from the element at 0 K, of −0.28 eV for S, in equilibrium with solid As₄S₄ from the Materials Project, solid As₂Se₃ from the Materials Project and solid As₂SeS₂ from our own calculations. These energies put the crystal 93 meV per atom above its competing phases of other formulas, so it is taken as level with them, which narrows the chemical potentials' range or fixes them.", "At a charge of +2, +1, 0, −1 and −2 at least one starting structure didn't settle, or rearranged the whole cell, and is left out. It didn't settle on every site, so a lower one may have been missed.", "These further numbers aren't settled. States at a charge of +2 and −2 aren't counted, since the whole cell rearranged. If they are counted, then by r²SCAN+rVV10's own states, at +2, 0 and −2, (+2/0) lies 0.09 eV above the valence-band top, and (0/−2) lies 0.59 eV above the valence-band top. A rearranged cell's energy may include the 0.20 eV that the perfect supercell gains too. The formation energy in mid-gap is then 0.02 eV, under the conditions of growth that favour the defect most.", "The remaining notes are on the crystal's structure and ground state.", "At its size, the gap in r²SCAN+rVV10 is typically 20 to 40% too narrow, by our tests, and can be under half the real one."]}, "run_times": {"this_property": ["Our DFT code, r²SCAN single point, 2 runs (18 atoms): 17 s (3×3×3 k-mesh) and 18 s (100 k-points) on 4 vCPUs.", "Our DFT code, r²SCAN single point with band energies, 4 runs (18 atoms, 45 k-points): from 23 s (bands at 4 k-points) to 86 s (bands at 107 k-points) on 4 vCPUs, summing to 3.5 min.", "Our DFT code, HSE06 single point with band energies (18 atoms, 45 k-points, bands at 6 k-points): 5.2 min on 32 vCPUs (Intel Xeon).", "Our DFT code, r²SCAN DFPT Γ-point phonons, permittivity and Born charges with their ground state (18 atoms, 45 k-points, further k-points of its own for the field's response): 10 s on one H100 GPU.", "Our DFT code, r²SCAN DFPT Γ-point phonons with their ground state (18 atoms, 200 k-points): 9 s on one H100 GPU.", "pydefect, finite-size charge corrections, 12 runs: 2 to 3 s each on 4 vCPUs (AMD EPYC), summing to 27 s.", "Its runs, timed or not, include those on the perfect crystal, and any on an element, but not those behind its hull of competing phases."]}}